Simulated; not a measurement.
{"formula": "AgTaF6", "space_group": "P4_2/mcm", "property": "Seebeck coefficient against doping and temperature", "of": {"carriers": "electrons"}, "method": {"name": "Boltzmann equation at a constant relaxation time, on HSE06's bands with spin–orbit coupling, as our own script fitted them to its levels and r²SCAN's", "program": "The DFT code and BoltzTraP2 26.3.1", "known_error": "In our only tests with gaps over 1 eV in r²SCAN, on three oxides and TiCoSb, whose gaps reach 2.2 eV, it fell short of all 14 measured coefficients, typically by a third. Our checks add no k-points between the lines that a note describes, so a value can occasionally be off by several times what they show, above all where many bands cross near an edge, as in a supercell."}, "notes": ["Each mass is that of one parabolic band with as many electrons and the same conductivity or Seebeck coefficient.", "The values without an axis are for grains of all orientations side by side.", "While one sign of carrier conducts, the coefficient depends on how the relaxation time changes with energy, and not on its length. The second set of values has scattering in proportion to the density of states, which in doped crystals missed measurements by more, nearly always falling short, and sometimes had the wrong sign.", "Doping only moves the Fermi level in the static crystal's bands, which is crude at 10²¹ per cm³. Phonon drag and polarons are left out, and whether the crystal can be so doped or so heated isn't calculated.", "The remaining notes are on the crystal's structure and ground state.", "r²SCAN puts Cu's and Ag's filled d levels too high, so such a compound's gap is typically 1 to 2 eV too narrow, and can close.", "With spin–orbit coupling a gap in r²SCAN is usually too narrow, so it needn't be nearer the real one than the gap without."], "caution": "Some of these results are doubtful; see the notes after them.", "values": {"net_doping_per_cm3": [1e+18, 1e+19, 1e+20, 1e+21], "seebeck_coefficient_microvolt_per_K": {"300 K": [-621, -425, -246, -128], "600 K": [-791, -593, -396, -208], "900 K": [-840, -642, -443, -247]}, "seebeck_coefficient_with_scattering_by_density_of_states_microvolt_per_K": {"300 K": [-530, -333, -146, 12], "600 K": [-694, -495, -297, -103], "900 K": [-760, -561, -363, -165]}, "seebeck_coefficient_by_axis_microvolt_per_K": {"a": {"300 K": [-628, -431, -252, -134], "600 K": [-792, -594, -396, -207], "900 K": [-836, -638, -440, -242]}, "c": {"300 K": [-598, -402, -221, -100], "600 K": [-788, -590, -393, -211], "900 K": [-856, -658, -460, -266]}}, "conductivity_over_relaxation_time_1e18_per_ohm_m_s": {"300 K": [0.0055, 0.054, 0.45, 2.2], "600 K": [0.0012, 0.012, 0.12, 1.0], "900 K": [0.00066, 0.0066, 0.066, 0.6]}, "conductivity_over_relaxation_time_by_axis_1e18_per_ohm_m_s": {"a": {"300 K": [0.0065, 0.064, 0.54, 2.8], "600 K": [0.0015, 0.015, 0.15, 1.3], "900 K": [0.00081, 0.0081, 0.08, 0.73]}, "c": {"300 K": [0.0035, 0.034, 0.28, 1.1], "600 K": [0.00068, 0.0068, 0.066, 0.54], "900 K": [0.00038, 0.0038, 0.037, 0.34]}}, "fermi_level_above_the_conduction_band_bottom_eV": {"300 K": [-0.12, -0.07, 0.0, 0.06], "600 K": [-0.37, -0.25, -0.13, -0.01], "900 K": [-0.63, -0.45, -0.27, -0.09]}, "conductivity_mass_in_electron_masses": {"300 K": [5.1, 5.2, 6.2, 13], "600 K": [23, 23, 23, 28], "900 K": [42, 43, 43, 47]}, "seebeck_mass_in_electron_masses": {"300 K": [2.7, 2.7, 3.0, 4.9], "600 K": [5.0, 5.0, 5.0, 5.1], "900 K": [4.9, 4.9, 4.9, 4.7]}, "highest_power_factor_over_relaxation_time_1e10_W_per_m_K2_s": {"300 K": 3.6, "600 K": 4.4, "900 K": 3.7}, "doping_at_that_power_factor_per_cm3": {"300 K": 8e+20, "600 K": 1e+21, "900 K": 1e+21}, "seebeck_coefficient_at_that_power_factor_microvolt_per_K": {"300 K": -135, "600 K": -208, "900 K": -247}, "gap_of_these_bands_eV": 5.4}, "structure": {"cell": {"a": 5.009, "c": 9.374}, "sites": [["Ag", "2b", 0, 0, 0.25], ["Ta", "2c", 0.5, 0.5, 0], ["F", "4i", 0.2303, 0.2303, 0], ["F", "8o", 0.308, 0.308, 0.3574]], "relaxed_in": "r²SCAN", "starting_structure": "a measured one from the Crystallography Open Database"}, "ground_state": {"method": "r²SCAN", "program": "dft", "energy_above_hull_meV_per_atom": 0, "magnetic_order": "none"}, "notes_on_the_results": {"notes": ["The electrons are so heavy that they may hop rather than move in bands, which the calculation assumes.", "The bands are r²SCAN's, corrected by a fit to HSE06's own levels at 36 k-points. Near the edges the fit misses a point that is left out of it by about 1 meV, on average.", "The bands have a gap of 5.40 eV, against a gap of 3.83 eV in r²SCAN with spin–orbit coupling.", "Within 0.3 eV of their bottom, the conduction bands have minima at Γ (one valley), at M (one valley, 0.10 eV higher), at X (2 valleys, 0.10 eV higher), at Γ (one valley, 0.10 eV higher) and further off at other points. Valleys with a barrier of under 15 meV between them count as one. Where two bands cross, the interpolation can make the crossing look like a valley.", "The sums count the calculated bands' states within 1.2 eV of the band edges, with BoltzTraP2's limit on the Fermi function's argument (fd._FD_XMAX) set to 60. For the second set, our script finds the mean squared velocity at each energy in bins of 0.005 meV, on up to eight randomly shifted k-meshes.", "BoltzTraP2 interpolated the bands from 119 k-points that symmetry leaves distinct, and misses further points near the edges by about 2 meV. The crystal's lattice planes lie up to 9.4 Å apart, so each k-point near a band edge was put on a line of 12 across the zone, at right angles to those planes. As a check, the sums were repeated with lines of half as many, and with a Fourier series that is smoother from one line to the next, each time with other random shifts. That changes the given tables of Seebeck coefficients and conductivities by 4% or less, with a coefficient's size taken as at least 86 μV/K and at most 500.", "The highest power factor is sought among the dopings of 10¹⁷ to 10²¹ per cm³ that give the coefficient the carriers' own sign, and leave the Fermi level within 0.5 eV of the gap. At 600 and 900 K it is still rising at one of those limits."]}, "run_times": {"this_property": ["r²SCAN+SOC single point with band energies, 5 runs (16 atoms, 75 k-points): from 11 s (bands at 4 k-points) to 1.8 min (bands at 92 k-points) on 16 vCPUs, summing to 2.6 min.", "Gaussian-process model of a hybrid's correction to the bands, 3 runs: 1 to 2 s each on 4 vCPUs (AMD EPYC), summing to 5 s.", "HSE06+SOC single point with band energies, 2 runs (16 atoms, 18 k-points, light settings): 1.9 min (bands at 12 k-points) and 3.0 min (bands at 18 k-points) on 16 vCPUs (AMD EPYC).", "BoltzTraP2, band interpolation and Boltzmann transport, 3 runs (16 atoms, 18 bands): from 14 s (67 irreducible k-points) to 25 s (119 irreducible k-points) on 4 vCPUs (AMD EPYC), summing to 61 s.", "BoltzTraP2, band interpolation and search for valleys (16 atoms, 18 bands, 33 irreducible k-points): 2 s on 4 vCPUs (AMD EPYC).", "Together these used 2.1 vCPU-hours."]}}